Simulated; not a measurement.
{"formula": "CaZn2(O2)(PO4)2", "space_group": "Pbcn", "property": "altermagnetism and spin splitting", "method": {"name": "r²SCAN", "program": "dft", "known_error": "Its classing of a given order agreed with a second analysis for all 137 antiferromagnets in our tests, and r²SCAN overstated the largest splitting by 40% in the one metal that we set against photoemission (Yang et al., arXiv:2405.12575)."}, "notes": ["These values belong to the calculated collinear order, which may well not be the real one, and another order would have others.", "The remaining notes are on the crystal's structure and ground state.", "Where the moments lie on non-metals, the gap in r²SCAN can be far narrower than a hybrid functional's.", "r²SCAN can choose the wrong magnetic order, or give one to a crystal that really has none."], "structure": {"cell": {"a": 16.463, "b": 7.43, "c": 6.655}, "sites": [["Ca", "4c", 0, 0.1215, 0.25], ["Zn", "8d", 0.2132, 0.4875, 0.2171], ["P", "8d", 0.1491, 0.1768, 0.9608], ["O", "8d", 0.0225, 0.4392, 0.4783], ["O", "8d", 0.0738, 0.0581, 0.9535], ["O", "8d", 0.1424, 0.2853, 0.1589], ["O", "8d", 0.1552, 0.2948, 0.7748], ["O", "8d", 0.2275, 0.0561, 0.9702]], "relaxed_in": "r²SCAN", "starting_structure": "a calculated one from the Alexandria database"}, "values": {"is_altermagnet": true, "largest_spin_moment_within_a_sphere_μB": 0.56, "wave_type": "d", "mean_splitting_in_the_top_1_eV_of_filled_states_eV": 0.003, "mean_splitting_in_the_bottom_1_eV_of_empty_states_eV": 0.0, "largest_splitting_in_those_filled_states_eV": 0.018, "is_clearly_below_other_sorts_of_order": false, "best_other_order_less_best_altermagnet_meV_per_magnetic_atom": 0.0}, "ground_state": {"method": "r²SCAN", "program": "dft", "energy_above_hull_meV_per_atom": 35, "magnetic_order": "antiferromagnetic"}, "notes_on_the_results": {"notes": ["In the calculated order, spins are parallel out to 1.20 Å, and opposed in all of the O1–O1 pairs at 3.13 Å and in all at 3.45 Å. An element's sites are numbered as they come in the structure. The real crystal's pattern can be another.", "It is an altermagnet, of d-wave type. No translation or inversion takes one spin's atoms to the other's, but a twofold rotation does. So the two spins' bands are split, with a sign that changes across two surfaces through Γ. Of the orders that were searched, the best that isn't an altermagnet lies within 0.5 meV per magnetic atom of it, which is too close to rank. That compares the best order of each sort on the structure and k-points of the search's rougher runs, and so leaves out what each gains by relaxing. The two oppose about the same shares of the near pairs of spins, so a list of orders by those shares may show them as one. An order that alternates from cell to cell is no altermagnet. For each of the 7 distinct ways to double the cell, the one that is most like this order was also run, with no atom moved from this order's own relaxed structure. The lowest of those, which alternates across the (100) planes, lies within 0.5 meV per magnetic atom of it, which is too close to rank. The energy that is given for the best other order counts the lowest of the doubled cells too.", "The splittings leave out spin–orbit coupling, and are between each band and the same band of the other spin at its k-point. A mean splitting is over a mesh of 251 k-points that is skewed to keep off the planes where symmetry allows no splitting. The largest splitting found in the top 1 eV of the filled states is 0.018 eV, between −0.97 and −0.95 eV from the valence top, at a point near k = (0.33, 0.44, 0.08). Bands are paired in order of energy, which understates a splitting where they cross. Here k is in the reciprocal axes of the conventional cell."]}, "run_times": {"this_property": ["r²SCAN single point with band energies (60 atoms, 60 k-points, bands at 125 k-points, spin-polarised): 4.1 min on 16 vCPUs (Intel Xeon).", "r²SCAN single point, 8 runs (spin-polarised): from 48 s (60 atoms, 32 k-points) to 3.0 min (120 atoms, 16 k-points) on 16 vCPUs (Intel Xeon), summing to 15 min.", "Together these used 5.1 vCPU-hours."]}}